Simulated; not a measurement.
{"formula": "Li4YOsO6", "space_group": "C2", "property": "altermagnetism and spin splitting", "method": {"name": "r²SCAN", "program": "dft", "known_error": "Its classing of a given order agreed with a second analysis for all 137 antiferromagnets in our tests, so it is as sure as the calculated order and structure."}, "notes": ["In the calculated order, spins are opposed in all of the Os–Os pairs at 5.15 Å and in none at 5.32 Å. The real crystal's pattern can be another.", "The values leave out spin–orbit coupling.", "The remaining notes are on the crystal's structure and ground state.", "With spin–orbit coupling a gap in r²SCAN is usually too narrow, so it needn't be nearer the real one than the gap without.", "The magnetic orders were compared without spin–orbit coupling, which is strong on Os, and can change which is lowest.", "r²SCAN can choose the wrong magnetic order, or give one to a crystal that really has none."], "caution": "The crystal's structure or ground state is in some doubt; see the notes after the results.", "structure": {"cell": {"a": 5.32, "b": 9.48, "c": 5.154, "beta": 107.57}, "sites": [["Li", "2a", 0, 0, 0], ["Li", "2a", 0, 0.2811, 0], ["Li", "2a", 0, 0.6781, 0], ["Li", "2b", 0, 0.8138, 0.5], ["Y", "2b", 0, 0.4793, 0.5], ["Os", "2b", 0, 0.1485, 0.5], ["O", "4c", 0.2128, 0.0003, 0.7351], ["O", "4c", 0.2353, 0.1508, 0.2658], ["O", "4c", 0.2238, 0.2972, 0.7356]], "relaxed_in": "r²SCAN", "starting_structure": "a calculated one from the Open Quantum Materials Database"}, "values": {"is_altermagnet": false, "largest_spin_moment_within_a_sphere_μB": 1.38}, "ground_state": {"method": "r²SCAN", "program": "dft", "energy_above_hull_meV_per_atom": 35, "magnetic_order": "antiferromagnetic"}, "notes_on_the_results": {"notes": ["It isn't an altermagnet, since a translation takes one spin's atoms to the other's, which makes the two spins' bands the same at every k-point. None of the orders that were searched is one.", "The remaining notes are on the crystal's structure and ground state.", "Without a U, the gap in r²SCAN of a compound with moments on an open d shell can be several times too narrow."]}}